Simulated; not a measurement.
{"title": "Zn dissolved in V₂N", "series": ["Guests in V₂N, between the sites", "Guests in V₂N, on the N site", "Guests in V₂N, on the V site", "Zn in conducting nitrides, between the sites", "Zn in conducting nitrides, on a metal's site", "Zn in conducting nitrides, on a non-metal's site"], "method": "Plane-wave PAW DFT in our DFT code, in a neutral periodic cell of the ideal crystal, of fixed size, at 0 K, with no zero-point energy or spin–orbit coupling. The learned potential PET-MAD-S 1.6 proposed starting structures, and gives none of the values. r²SCAN relaxed them with quicker settings: a 2×2×2 k-mesh, a smearing of 0.2 eV, coarser grids, larger cores for a host's late metals, and plane waves that fade out around 390 eV. r²SCAN's energies are single points at those structures, on a 6×6×6 mesh (interpolated from a coarser one) with that cutoff at 510 eV and a search for lower electronic and magnetic states, and are extrapolated from a smearing of 0.1 eV to none. PBEsol, RPBE and optB86b-vdW gave single points on the coarse mesh, with spin only where r²SCAN has moments and with those structures stretched to each one's own lattice, and take r²SCAN's correction for the mesh.", "definitions": "A solution energy is that of putting one guest atom in the crystal, and is positive where that costs energy. The guest comes from hexagonal close-packed Zn. A removed host atom goes to a reservoir at either of two limits. Each is where the host meets that pure element (body-centred cubic V; N₂ gas) or, if that comes first, where the other element's vacancies cost nothing. Each method has its own limits, which are named as in r²SCAN. These are outer bounds, which ignore antisites, the host's other compounds and any that the guest would form. A relaxation volume is by how much the defect would swell the crystal at a fixed shape (which the bulk modulus also assumes), from the cell's pressure. The strain energy is roughly what that swelling would take off the solution energy, and hasn't been taken off. A route's highest saddle includes the making of any vacancy, and so is its activation energy in equilibrium, along its easiest direction. Routes and sites that aren't listed aren't compared, and may be lower.", "known_errors": "These solution energies haven't been checked against measurements. Interstitials' barriers in compounds haven't been checked against measurements. In compounds, activation energies were on average 51% off the measured ones, and 9 of 10 were too high. That misses our mark for the values. In tests, a final mesh 1.6 times as dense moved 9 solution energies by 0.03 eV on average (0.9% of their size, and 0.06 eV at most). Cells of twice the size moved 15 solution energies by 0.05 eV on average (1.4% of their size, and 0.19 eV at most). VASP in our DFT code's place moved 9 solution energies by 0.01 eV on average (0.3% of their size, and 0.03 eV at most).", "doubts": ["Some of these results are doubtful; see the notes after them."], "host": {"name": "V₂N", "structure": "ε-Fe₂N type, a hexagonal metal with half its octahedral holes filled", "space_group": "P-31m (162)", "r²SCAN lattice constants, Å": [4.876, 4.876, 4.515], "r²SCAN bulk modulus, GPa": 287, "supercell": "108 sites, at least 10.75 Å from their images", "formation energy, eV per atom": {"r²SCAN": -1.1, "PBEsol": -1.12, "RPBE": -0.85, "optB86b-vdW": -1.1}, "r²SCAN mean Bader charges, e": {"V": 0.89, "N": -1.79}, "r²SCAN chemical potentials, in eV from the pure elements'": {"V-rich": {"V": 0.0, "N": -3.29}, "N-rich": {"V": -1.64, "N": 0.0}}}, "sites": {"on the V site": {"solution energy, eV": {"against pure V": {"r²SCAN": 2.66, "PBEsol": 2.73, "RPBE": 2.58, "optB86b-vdW": 2.68}, "V-rich": {"r²SCAN": 2.66, "PBEsol": 2.73, "RPBE": 2.58, "optB86b-vdW": 2.68}, "N-rich": {"r²SCAN": 1.02, "PBEsol": 1.04, "RPBE": 1.31, "optB86b-vdW": 1.04}}, "agreement": "r²SCAN, PBEsol, RPBE and optB86b-vdW put its value against pure V from 2.58 to 2.73 eV, a spread of 6% of r²SCAN's value.", "in r²SCAN": {"guest's nearest atoms' distances, Å": {"N": [2.1, 2.12, 2.12], "V": [2.65, 2.66, 2.66]}, "guest's Bader charge, e": 0.32, "guest's Bader volume, Å³": 11.7, "guest's moment, μB": 0.0, "relaxation volume, Å³": 2.1, "those distances in the perfect crystal, Å": {"N": [1.98, 1.98, 1.98]}, "guest's distance from the site, Å": 0.16, "largest move of a host atom, Å": 0.15, "strain energy of the fixed cell, eV": 0.0, "atoms around the guest (x y z from it, Å)": "N -0.91 1.58 1.04; N -0.87 -1.39 -1.35; N 1.64 0.06 -1.35; V 0.79 -1.37 2.13; V -1.67 0.07 2.07; V 0.78 1.48 2.07; V -0.07 -2.75 -0.17; V 2.42 -1.31 -0.17; V -2.46 -1.33 -0.16; V 2.38 1.47 -0.16; V 0.78 -1.35 -2.44; V -2.50 1.48 -0.12; V -0.03 2.90 -0.12; V -1.66 0.01 -2.46; V 0.82 1.45 -2.46; N 1.58 -2.74 0.95"}}, "on the N site": {"solution energy, eV": {"against pure N": {"r²SCAN": 7.07, "PBEsol": 7.42, "RPBE": 6.41, "optB86b-vdW": 7.19}, "V-rich": {"r²SCAN": 3.79, "PBEsol": 4.05, "RPBE": 3.86, "optB86b-vdW": 3.9}, "N-rich": {"r²SCAN": 7.07, "PBEsol": 7.42, "RPBE": 6.41, "optB86b-vdW": 7.19}}, "agreement": "r²SCAN, PBEsol, RPBE and optB86b-vdW put its value against pure N from 6.41 to 7.42 eV, a spread of 14% of r²SCAN's value.", "in r²SCAN": {"guest's nearest atoms' distances, Å": {"V": [2.29, 2.29, 2.29, 2.29, 2.29, 2.29], "N": [2.89, 2.89, 2.89]}, "guest's Bader charge, e": -1.14, "guest's Bader volume, Å³": 15.9, "guest's moment, μB": 0.0, "relaxation volume, Å³": 14.5, "those distances in the perfect crystal, Å": {"V": [1.98, 1.98, 1.98, 1.98, 1.98, 1.98]}, "guest's distance from the site, Å": 0.0, "largest move of a host atom, Å": 0.34, "strain energy of the fixed cell, eV": 0.17, "atoms around the guest (x y z from it, Å)": "V 0.77 1.69 1.33; V -0.77 1.69 -1.34; V -1.85 -0.18 1.33; V -1.08 -1.51 -1.33; V 1.85 -0.18 -1.33; V 1.08 -1.51 1.33; N 0.00 2.89 0.00; N -2.50 -1.45 0.00; N 2.50 -1.45 0.00; V -1.64 2.83 1.15; V -3.27 0.01 -1.15; V -1.63 -2.84 1.15; V 1.64 2.83 -1.15; V 1.63 -2.84 -1.15; V 3.27 0.01 1.15", "each Wyckoff site's energy over the lowest, with the quicker settings, eV": [["1a", 0.17], ["2d", 0.0]]}}, "added, as an interstitial": {"solution energy, eV": {"r²SCAN": 5.22, "PBEsol": 5.31, "RPBE": 5.16, "optB86b-vdW": 5.12}, "agreement": "r²SCAN, PBEsol, RPBE and optB86b-vdW put it from 5.12 to 5.31 eV, a spread of 4% of r²SCAN's value.", "in r²SCAN": {"form": "The guest lies off the sites, 0.87 Å from the nearest. Empty or shared site: N (0.9 Å from the guest). An atom of N (3.0 Å from the guest) lies off the sites, 1.96 Å from an atom of V.", "guest's nearest atoms' distances, Å": {"V": [2.23, 2.23, 2.23, 2.56, 2.56, 2.56]}, "guest's Bader charge, e": -0.94, "guest's Bader volume, Å³": 15.1, "guest's moment, μB": 0.0, "relaxation volume, Å³": 16.9, "atoms around the guest (x y z from it, Å)": "V -0.87 1.99 -0.49; V -1.29 -1.75 -0.49; V 2.16 -0.24 -0.49; V 0.82 1.44 1.95; V 0.84 -1.43 1.95; V -1.66 -0.01 1.95; V 0.81 1.39 -2.45; V -1.61 0.00 -2.45; V 0.81 -1.40 -2.45; N 0.00 0.00 2.98; N 0.03 2.93 0.94; N 2.52 -1.49 0.94; N -2.55 -1.44 0.94; N -2.50 1.45 -1.41; N 2.50 1.44 -1.41; N -0.01 -2.89 -1.41; V -3.26 0.02 -0.26; V 1.65 2.81 -0.26; V 1.61 -2.83 -0.26", "strain energy of the fixed cell, eV": 0.23}}}, "compared": {"V-rich": {"lowest of these sites": {"r²SCAN": "V site", "PBEsol": "V site", "RPBE": "V site", "optB86b-vdW": "V site"}, "each route's highest saddle over the guest on its lowest site, eV": {"as an interstitial": {"r²SCAN": 3.99, "PBEsol": 3.78, "RPBE": 3.9, "optB86b-vdW": 3.63}, "by V vacancies": {"r²SCAN": 5.22, "PBEsol": 5.57, "RPBE": 4.85, "optB86b-vdW": 5.32}}, "lowest of these routes": {"r²SCAN": "as an interstitial", "PBEsol": "as an interstitial", "RPBE": "as an interstitial", "optB86b-vdW": "as an interstitial"}}, "N-rich": {"lowest of these sites": {"r²SCAN": "V site", "PBEsol": "V site", "RPBE": "V site", "optB86b-vdW": "V site"}, "each route's highest saddle over the guest on its lowest site, eV": {"as an interstitial": {"r²SCAN": 5.63, "PBEsol": 5.47, "RPBE": 5.18, "optB86b-vdW": 5.27}, "by V vacancies": {"r²SCAN": 3.58, "PBEsol": 3.89, "RPBE": 3.57, "optB86b-vdW": 3.67}}, "lowest of these routes": {"r²SCAN": "by V vacancies", "PBEsol": "by V vacancies", "RPBE": "by V vacancies", "optB86b-vdW": "by V vacancies"}}}, "notes_on_the_results": {"doubts": ["The route by V vacancies has doubts, which its own record lists."]}, "run_times": ["r²SCAN relaxation of the perfect supercell, in our DFT code (108 atoms): 55 s on 16 vCPUs (AMD EPYC).", "r²SCAN single points at the full cutoff, on the fine mesh with a search for lower electronic states, and on the coarse mesh, in our DFT code (108 atoms): 657 s on 16 vCPUs (AMD EPYC).", "single points in PBEsol, RPBE, optB86b-vdW, in our DFT code (108 atoms): 103 s on 8 vCPUs (AMD EPYC).", "relaxations of a reference crystal or molecule in each functional, in our DFT code, 8 runs (1 to 9 atoms): 7 to 49 s each on 8 vCPUs (AMD EPYC).", "a search for single sites' forms with the learned potential PET-MAD-S 1.6, which only proposes structures, 2 runs (108 atoms): 72 to 147 s each on 4 vCPUs (AMD EPYC).", "r²SCAN relaxations of one site, in our DFT code, 2 runs (108 atoms): 154 to 261 s each on 8 vCPUs (Intel Xeon 6975P-C, Intel Xeon Platinum 8488C).", "r²SCAN single points at the full cutoff, on the fine mesh with a search for lower electronic states, and on the coarse mesh, in our DFT code, 6 runs (108 to 109 atoms): 36 to 47 s each on one H100.", "single points in PBEsol, RPBE, optB86b-vdW, in our DFT code, 3 runs (108 to 109 atoms): 11 to 23 s each on one H100.", "a search for forms and paths with the learned potential PET-MAD-S 1.6, which only proposes structures (109 atoms): 1,249 s on 8 vCPUs (Intel Xeon).", "a stretch of the search for the lowest path, which is many r²SCAN relaxations and elastic bands, in our DFT code (109 atoms): 376 s on one H100."]}